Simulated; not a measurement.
{"formula": "PbWO4", "space_group": "I4_1/a", "property": "an insulator's gap by GW with its levels iterated, and r²SCAN's screening held", "method": {"name": "evGW₀, starting from the crystal as relaxed in r²SCAN", "program": "VASP 6.6.1; our DFT code", "as_run": ["evGW₀, by VASP on top of our DFT code's G₀W₀, on the structure that r²SCAN relaxed in our DFT code, without spin–orbit coupling or phonons. The levels in G are iterated, while the orbitals and the screening stay r²SCAN's."], "by_quantity": ["band gap, least direct gap: evGW₀"], "in_general": "The quasiparticle levels are put back into the Green's function until they reproduce themselves, while the orbitals and the screening stay r²SCAN's. That suits s and p semiconductors, and fails where r²SCAN's bands are poor. Spin–orbit coupling and phonons are left out. On nine simple solids it missed measured gaps, with phonons' effect removed, by 0.1 eV on average and 0.4 at worst. Our DFT code calculates the first step and VASP the further cycles. Our own scripts extrapolate the first step in plane waves and k-points, add the cycles' change, and interpolate onto denser bands."}, "notes": ["evGW₀, by VASP on top of our DFT code's G₀W₀, on the structure that r²SCAN relaxed in our DFT code, without spin–orbit coupling or phonons. The levels in G are iterated, while the orbitals and the screening stay r²SCAN's.", "Spin–orbit coupling on Pb and W can narrow the gap by tenths of an eV or more where their p or d states form a band edge, above all a degenerate one."], "values": {"band_gap_by_evGW₀_in_eV": 5.33, "least_direct_gap_by_evGW₀_in_eV": 5.42}, "structure": {"origin_choice": 2, "cell": {"a": 5.482, "c": 12.029}, "sites": [["Pb", "4a", 0, 0.25, 0.125], ["W", "4b", 0, 0.25, 0.625], ["O", "16f", 0.1412, 0.0182, 0.7073]], "relaxed_in": "r²SCAN", "starting_structure": "a measured one from the Crystallography Open Database"}, "notes_on_the_results": {"notes": ["Band gap by evGW₀: 5.33 eV, indirect, from a point near k = (0.34, 0.4, 0) to a point near k = (0.46, 0, 0). The least direct gap is 5.42 eV, at a point near k = (0.46, 0, 0). Other k-points, in another valley or along a flat band, lie so near an edge in energy that whether the gap is direct is too close to tell. Here k is in the reciprocal axes of the conventional cell.", "Between the two edge states r²SCAN gives a gap of 3.67 eV, one step of GW from it gives 5.09 and evGW₀ gives 5.33.", "One step keeps only the share Z of the correction, 0.78 at the top and 0.81 at the bottom, and iterating the levels restores part of the rest.", "Convergence: the first step is our DFT code's, extrapolated in its k-mesh and basis, with a remainder that is fitted to higher cutoffs in small cells. What the cycles add to it is VASP's, on 27 k-points with the screening cut off at 100 eV. The numerical error is about ±0.10 eV, its largest part from the first step's extrapolations."], "on_the_method": {"caveats": ["The numerical error is about ±0.10 eV, its largest part from the first step's extrapolations."], "uncertainty_of_the_calculation": {"band gap": "0.1 eV"}}}, "run_times": {"this_calculation": ["Our DFT code, G₀W₀@r²SCAN quasiparticle energies with their ground state, 4 runs (12 atoms): from 30 s (4 k-points, 462 bands, 100 eV screening cutoff) to 2.8 min (4 k-points, 944 bands, 165 eV screening cutoff) on 4 vCPUs (Intel Xeon), summing to 7.2 min.", "Our DFT code, G₀W₀@r²SCAN quasiparticle energies with their ground state, 2 runs (12 atoms): 3.8 min (4 k-points, 1,794 bands, 260 eV screening cutoff) and 10 min (4×4×4 k-mesh, 462 bands, 100 eV screening cutoff) on 16 vCPUs.", "Our DFT code, r²SCAN single point with band energies (12 atoms, 75 k-points, bands at 12 k-points): 20 s on 4 vCPUs (Intel Xeon)."]}}